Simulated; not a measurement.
{"series": "abstraction by a radical, as the site's atoms change (reaction: Cl(g) + H* → HCl(g); crystal: Ge; face: (001)-2×1; cover of the other sites: H)", "what_changes": "the site's atoms", "about": "These values are gathered from the members' own records, and the series may have further members that aren't given here. A pair of members is compared in the methods that have both. The methods disagree on it if two put it in opposite orders, each by more than any stated margin, and it's otherwise too close to tell if one is within that margin. Signs are counted likewise. A percentage is null where the mean size is within the margin. Agreement between methods doesn't show that they're right.", "quantities": [{"quantity": "the reaction energy, in eV", "methods_and_checks": ["Plane-wave PAW DFT on slabs in the DFT code, with no zero-point terms. A learned potential proposed the structures, r²SCAN+rVV10 converged them, and any other method is a single point on those. This sort of step missed our check against measurements. Against 3 measured activation energies for an H atom to take hydrogen from silicon or diamond, with zero-point terms added and the lowest of our mechanisms for each, r²SCAN+rVV10 was off by 0.15 eV on average (131% of their mean size), and too low in each. Most of that error is diamond's, as silicon has almost no barrier. RPBE has no dispersion term, so can put a state that dispersion binds, as it does a large adsorbed molecule, far too high. The methods' agreement is therefore also counted without it. A value “on a cluster” is a hybrid's on the slab, corrected to the named method on a cluster that is cut from it, and so isn't independent of that hybrid's."], "members": [{"member": "at a surface Ge atom", "note": "Its own record lists a doubt.", "r²SCAN+rVV10": -1.43, "HSE06-D3(BJ)": -1.42, "rev-vdW-DF2": -1.54, "RPBE": -1.54, "ωB97M-V on a cluster": -1.38}, {"member": "at a surface Sn atom next to Ge", "r²SCAN+rVV10": -1.77, "CCSD(T) on a cluster": -1.62, "HSE06-D3(BJ)": -1.74, "rev-vdW-DF2": -1.88, "RPBE": -1.87, "ωB97M-V on a cluster": -1.69}], "agreement": {"margin": 0.03, "all methods but RPBE and ωB97M-V on a cluster and CCSD(T) on a cluster": {"on_each_member's_sign": {"agree": 2, "disagree": 0}, "on_each_pair's_order": {"agree": 1, "disagree": 0}}, "all methods": {"on_each_member's_sign": {"agree": 2, "disagree": 0}, "on_each_pair's_order": {"agree": 1, "disagree": 0}}, "HSE06-D3(BJ) against r²SCAN+rVV10": {"on_each_member's_sign": {"agree": 2, "disagree": 0}, "on_each_pair's_order": {"agree": 1, "disagree": 0}, "mean_difference": 0.02, "mean_absolute_difference_as_percent_of_the_mean_size": 1.3, "mean_absolute_difference_in_changes_between_members_as_percent_of_their_mean_size": 5.9}, "rev-vdW-DF2 against r²SCAN+rVV10": {"on_each_member's_sign": {"agree": 2, "disagree": 0}, "on_each_pair's_order": {"agree": 1, "disagree": 0}, "mean_difference": -0.11, "mean_absolute_difference_as_percent_of_the_mean_size": 6.9, "mean_absolute_difference_in_changes_between_members_as_percent_of_their_mean_size": 0.0}, "RPBE against r²SCAN+rVV10": {"on_each_member's_sign": {"agree": 2, "disagree": 0}, "on_each_pair's_order": {"agree": 1, "disagree": 0}, "mean_difference": -0.105, "mean_absolute_difference_as_percent_of_the_mean_size": 6.6, "mean_absolute_difference_in_changes_between_members_as_percent_of_their_mean_size": 2.9}, "ωB97M-V on a cluster against r²SCAN+rVV10": {"on_each_member's_sign": {"agree": 2, "disagree": 0}, "on_each_pair's_order": {"agree": 1, "disagree": 0}, "mean_difference": 0.065, "mean_absolute_difference_as_percent_of_the_mean_size": 4.1, "mean_absolute_difference_in_changes_between_members_as_percent_of_their_mean_size": 8.8}}}]}